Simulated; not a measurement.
{"formula": "K3TaO4", "space_group": "Fmm2", "property": "refractive index and optical absorption", "method": {"name": "r²SCAN by independent particles, moved to HSE06's gap, without excitons, local fields, phonons or spin–orbit coupling", "program": "dft", "known_error": "In our tests on 54 crystals with direct gaps over 1.2 eV, it missed the refractive index measured below the gap by 3% on average, while Abbe numbers were about a quarter too high, and absorption near the edge was often only half the measured."}, "notes": ["The onsets share the error of HSE06's gap. In our tests on 35 oxides of early transition metals to which it gave over 4 eV, HSE06's gap was always wider than the measured one, mostly an edge of absorption, by 1.0 eV on average.", "The remaining notes are on the crystal's structure and ground state.", "In a wide-gap oxide of Ti, V, Nb, Ta, Mo or W, the gap in r²SCAN is typically 0 to 15% below the measured edge of absorption, by our tests."], "caution": "The crystal's structure or ground state is in some doubt; see the notes after the results.", "values": {"refractive_index_at_long_wavelengths": 1.67, "electronic_permittivity": 2.8, "refractive_index_at_589_nm": 1.69, "refractive_index_at_589_nm_by_polarisation": {"along a": 1.69, "along b": 1.71, "along c": 1.69}, "birefringence_at_long_wavelengths": 0.018, "birefringence_at_589_nm": 0.019, "abbe_number": 47, "onset_of_direct_absorption_at_1_per_μm_eV": 6.49, "onset_above_band_gap_eV": 0.9, "onset_of_direct_absorption_at_10_per_μm_eV": 7.03, "direct_absorption_at_589_nm_per_μm": 0, "efficiency_of_an_ideal_solar_cell_0.5_μm_thick_by_direct_absorption_percent": 0.0}, "structure": {"cell": {"a": 8.087, "b": 10.482, "c": 7.043}, "sites": [["K", "4a", 0, 0, 0], ["K", "8b", 0.25, 0.25, 0.1645], ["Ta", "4a", 0, 0, 0.499], ["O", "8c", 0, 0.1547, 0.3662], ["O", "8d", 0.1805, 0, 0.66]], "relaxed_in": "r²SCAN", "starting_structure": "a calculated one, made by putting other elements into a structure from the Materials Project or the Crystallography Open Database and relaxing it with the learned potential PET-OMat"}, "ground_state": {"method": "r²SCAN", "program": "dft", "energy_above_hull_meV_per_atom": 37, "magnetic_order": "none"}, "notes_on_the_results": {"notes": ["Every transition is moved up by 0.93 eV, which makes the least direct gap 5.71 eV, as in HSE06. The band gap in HSE06 is 5.59 eV, and without phonons nothing is absorbed between the two.", "The transition across r²SCAN's least direct gap, at Γ, is weak: its Kane energy 2|p|²/m is 0.02 eV, as a mean over polarisations (0.05 along a, 0.00 along b and 0.00 along c). The first transition at that point whose mean Kane energy is 1 eV or more lies 1.53 eV higher.", "Direct absorption that is under 1 per μm, but can still matter in a thick piece, begins at the least direct gap of 5.71 eV.", "The polarisations' onsets lie close together: their spread, from where one reaches 1 per μm to where all do, is 0.07 eV.", "Up to 13 eV, the mean ε₂, smoothed by 0.1 eV, has peaks of 5.1 at 7.9 eV and 4.8 at 9.7 eV.", "The remaining notes are on the crystal's structure and ground state.", "The crystal's relaxation moved far from the starting structure.", "The crystal lies 37 meV per atom above another structure of this formula, one built by analogy with a form of K₃BiO₄, in space group P-1."]}, "run_times": {"this_property": ["HSE06 single point with band energies (8 atoms, 45 k-points, bands at 4 k-points): 32 s on 16 vCPUs (Intel Xeon).", "r²SCAN single point with independent-particle optics (8 atoms, 128 k-points, 67 bands, k·p interpolation between the k-points): 25 s on 4 vCPUs (AMD EPYC).", "r²SCAN single point with independent-particle optics (8 atoms, 128 k-points, 1 k-point for the optics, 24 empty bands): 11 s on 4 vCPUs (AMD EPYC).", "Together these used 11 vCPU-minutes."]}}